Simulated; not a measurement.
{"formula": "NpBi", "space_group": "Fm-3m", "property": "optical response and colour of a metal", "method": {"name": "r²SCAN+rVV10", "program": "dft", "known_error": "In our tests on 21 metals, its reflectance near 633 nm missed the measured one by 4 percentage points in the median, but by 19 to 28 in copper, TiN and AuAl₂, and in an earlier test by 38 in VN."}, "notes": ["The spectrum is that of independent particles, without local fields or spin–orbit coupling. The free electrons' damping isn't calculated, but taken as 0.1 eV. The transitions between bands are smeared by 0.1 eV, and their lifetimes, which would smooth peaks and dips, are left out.", "A reflectance is a flat surface's at normal incidence, and the colour is that of its mirror reflection in daylight. They and ε are means over polarisations. The film is free-standing and has that mean ε, and the sunlight is AM1.5G. The sphere is far smaller than the wavelength, and a value for a range is a mean over photon energy. The dip is the lowest clear local minimum from 390 to 750 nm, and its place is only rough.", "These are the figures of the magnetic order that is given, and can change much with that order. The plasma energy and colour can be far off if the moments are false. Correlation, which makes the electrons of a narrow f band heavier, is left out, so the real plasma energies are probably lower. Its magnetic order, with its orbitals, has less symmetry than the structure, and so adds to any difference between polarisations. Domains, or warmth, would average that part out. r²SCAN+rVV10 misplaces the f levels of Np, so the transitions from or to them are unreliable.", "The lowest plasmon is taken as the first energy at which ε₁ rises through zero with an ε₂ under 2, or under 5 if that zero is sharp. The strongest peak of energy loss can lie far higher. Over 8 eV ε₁ often grazes zero, so the plasmon can be many eV wide, and another zero could have counted. Its energy hasn't been tested against measurement.", "The remaining notes are on the crystal's structure and ground state.", "A partly filled 5f shell has several states in r²SCAN, and a calculation can end in one that is up to 0.1 eV per atom above the lowest, with another gap and another ranking of the magnetic orders. In our tests, r²SCAN's volumes for metals with moments on uranium, plutonium or americium ran from 6% too small to 15% too large.", "The ground state's moments on neptunium are the spins alone, without the orbital moments that spin–orbit coupling brings. The real moments on neptunium, and their order, may be quite different, and in many such metals they vanish.", "DFT can miss strong correlation in the 5f bands of neptunium, so the real states at the Fermi level may be quite different.", "r²SCAN+rVV10 can give a metal moments that are too large, or that the real one lacks, and can choose the wrong order."], "caution": "The crystal's structure or ground state is in some doubt; see the notes after the results.", "structure": {"cell": {"a": 6.447}, "sites": [["Np", "4a", 0, 0, 0], ["Bi", "4b", 0.5, 0.5, 0.5]], "relaxed_in": "r²SCAN+rVV10", "starting_structure": "a calculated one from the Materials Project"}, "values": {"polarisation_of_plasmon_and_onset": "in the direction in which the crystal conducts best", "lowest_plasmon_eV": 10.67, "interband_onset_eV": null, "reflectance_percent": {"450 nm": 39, "550 nm": 38, "633 nm": 39, "650 nm": 39}, "permittivity_at_633_nm": {"ε1": 8.9, "ε2": 11}, "dip_in_reflectance": {"wavelength_nm": 480, "reflectance_percent": 38}, "interband_ε2": {"0.5 eV": 18, "0.75 eV": 13, "1 eV": 13, "1.25 eV": 12, "1.5 eV": 11, "2 eV": 11, "3 eV": 11, "5 eV": 12}, "colour_CIELAB": {"L*": 68, "a*": 1, "b*": -1, "C*": 1}, "sunlight_absorbed_by_an_opaque_piece_percent": 60, "daylight_through_a_10_nm_film_percent": 36, "width_of_hyperbolic_range_eV": null, "absorption_of_a_small_sphere_in_water_um2_per_um3": {"400 to 700 nm": 11, "700 to 1350 nm": 5.0}, "mean_interband_ε2_from_800_to_2500_nm": 13}, "ground_state": {"method": "r²SCAN+rVV10", "program": "dft", "energy_above_hull_meV_per_atom": 0, "magnetic_order": "ferromagnetic", "kind_of_order_is_decided_in_this_method": false}, "notes_on_the_results": {"notes": ["The free electrons' plasma energy is 1.73 eV (2.0 along c, 1.6 along b and 1.6 along a). The plasmon is given for light polarised in the direction in which the crystal conducts best. That polarisation's ε₁ first rises through zero at 0.34 eV, but with an ε₂ of 31 that is too damped to count as a plasmon. The lowest zero that is sharp, or has little loss, is the plasmon at 10.67 eV.", "For light polarised in the direction in which the crystal conducts best, the ε₂ of the transitions between bands is already over 1 at 0.3 eV, the lowest energy that is looked at, so no onset is given. A clear window, in which it stays under 1 just above the plasmon, is looked for only where the plasmon lies under 5 eV.", "At 633 nm, depending on the polarisation, the reflectance runs from 37 to 41%, a contrast of 4 points.", "The absorption of a small sphere of it in water has no strong, clear peak between 0.5 and 5 eV, but rises to 44 μm² per μm³ by 5 eV. The sphere's plasmon needs ε₁ near −3.5 and a small ε₂.", "From 4.77 eV to 5.10 eV, ε₁ is negative for one polarisation and positive for another. But to count as hyperbolic it has to be larger in size than ε₂ in both, and no such range is 0.05 eV wide. Within that stretch it comes nearest at 4.94 eV, where ε is −1.4 + 12i along b and 1.5 + 12i along c.", "The order of its spins splits polarisations that the structure makes alike, so its contrast between polarisations and any hyperbolic range may owe something to that order, and aren't given as values.", "The remaining notes are on the crystal's structure and ground state.", "The magnetic order is undecided, since an order that lay near or below parallel spins in rougher runs has no final run on this structure.", "A distortion to a lower symmetry strains the crystal by up to 0.2%, which is averaged out in the structure that is given."]}, "run_times": {"this_property": ["r²SCAN+rVV10 single point with independent-particle optics (2 atoms, 15×15×15 k-mesh, 31 empty bands, spin-polarised): 15 min on 4 vCPUs (AMD EPYC)."]}}